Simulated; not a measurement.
{"formula": "NdMoO4Br", "space_group": "P-1", "property": "point defect", "of": {"defect": "Zr on Nd's site", "site": ["Nd", "2i", 0.1032, 0.3577, 0.2319]}, "method": {"name": "HSE06 supercell at one k-point, with the atoms held where r²SCAN left them after a search in PBEsol, and corrected for its size", "program": "VASP 6.6.1, with our DFT code for the band gap and the permittivities, and pydefect 0.10.1 for the correction"}, "notes": ["Charges from +1 to −1 were calculated, in a supercell of 56 atoms whose images lie 10.0 Å apart. There, at one mean-value k-point, away from Γ, VASP relaxed twelve defect structures with PBEsol, and then, with r²SCAN, the best at each charge that the defect held. A relaxation stops, often at its first step in the second functional, once it is predicted to gain under 4 meV more in the first or 8 meV in the second, and that gain is counted. One that runs out of steps may have up to 50 meV left. The size correction (after Kumagai and Oba) uses a static permittivity of 8.5 to 10.4 by axis. Of two sites it is on the one that is lowest at a charge of +1, by 0.14 eV in PBEsol. Its other charges were started only there, and on another site its levels may differ.", "Only the nearest neighbours are listed, so longer bonds may be left out.", "In such a compound of Mo, HSE06's gap may be too wide as well as too narrow, and the levels' depths err with it.", "The remaining notes are on the crystal's structure and ground state.", "Nd is calculated as trivalent, with its 4f electrons held in the core, so their moment and levels are left out. Its PAW file is pslibrary's, regenerated with an added f projector that was set by agreement with VASP.", "The gap in r²SCAN is usually too narrow, but the 4f levels that are left out, above all Pr's and Tb's, can really lie inside a wide gap, and make the real one narrower still."], "caution": "Some of these results are doubtful; see the notes after them.", "values": {"host_band_gap_eV": 3.06, "stable_charges": [1, 0], "further_charges_may_be_stable": true, "transition_levels": [{"charges": "+1/0", "above_valence_band_eV": 2.4, "below_conduction_band_eV": 0.67}]}, "structure": {"cell": {"a": 6.975, "b": 7.435, "c": 11.295, "alpha": 106.49, "beta": 106.85, "gamma": 92.25}, "sites": [["Nd", "2i", 0.1032, 0.3577, 0.2319], ["Nd", "2i", 0.1428, 0.1256, 0.731], ["Mo", "2i", 0.2343, 0.8191, 0.1341], ["Mo", "2i", 0.2745, 0.5895, 0.6314], ["O", "2i", 0.109, 0.021, 0.1794], ["O", "2i", 0.1246, 0.6628, 0.1994], ["O", "2i", 0.1635, 0.7932, 0.6972], ["O", "2i", 0.1761, 0.7326, 0.9652], ["O", "2i", 0.1815, 0.509, 0.4612], ["O", "2i", 0.19, 0.4295, 0.7025], ["O", "2i", 0.4629, 0.3683, 0.3218], ["O", "2i", 0.4957, 0.8685, 0.2066], ["Br", "2i", 0.2449, 0.0338, 0.4827], ["Br", "2i", 0.3056, 0.288, 0.0196]], "relaxed_in": "r²SCAN", "starting_structure": "a calculated one from the Materials Project"}, "ground_state": {"method": "r²SCAN", "program": "our DFT code", "energy_above_hull_meV_per_atom": 0, "magnetic_order_without_4f_moments": "none"}, "notes_on_the_results": {"notes": ["VASP then ran HSE06 on two of the defect's structures and on the perfect cell, with the atoms held. Those are the states that were stable in r²SCAN or might become so, with any other spin that lay lowest in PBEsol but that neither of the two could hold, and the hybrid hasn't tested any other charge. The valence-band top is the perfect cell's highest level, moved by r²SCAN's step from its k-point to the true top, and the gap of 3.1 eV is HSE06's by our DFT code. The 4f electrons of Nd are held in the core, so any band edge, level or trapping that they would bring is left out.", "As the Fermi level rises through the gap, the defect's charge goes from +1 to 0. (+1/0) lies 2.40 eV above the valence-band top and 0.67 eV below the conduction-band bottom. No negative state was found to be stable in the gap (but no starting structure put a second electron into the first one's distortion).", "Counting from the valence-band top, the study from r²SCAN's energies, in the same gap, has (+1/0) at 1.93 eV. That study's energy at a charge of 0 isn't plain r²SCAN's, whose self-interaction tends to spread a carrier. The trapped electron's energy is taken from its orbital, as calculated in the same structure without that carrier.", "At a charge of +1, it has 6 O at 2.13 to 2.28 Å and 1 Br at 2.95 Å, where Nd had 7 O at 2.39 to 2.78 Å and 1 Br at 3.05 Å (of which 1 O is now 3.31 Å away). At a charge of 0, with one unpaired electron and 86% of the atoms' spin on one Mo, it has 7 O at 2.15 to 2.29 Å and 1 Br at 3.23 Å, where Nd had 7 O at 2.39 to 2.78 Å and 1 Br at 3.05 Å.", "At a charge of 0, HSE06 leaves a force of 0.7 eV/Å, net of any in the perfect cell, on an atom, so that state might gain up to some tenths of an eV by relaxing. With self-interaction taken out, the study in r²SCAN traps an electron 1.13 eV from the conduction-band bottom, at a charge of 0. Methods can differ by half an eV or more on such a carrier, even on one structure.", "Where Zr has a partly filled d or f shell, its levels are less sure, since its structures and spins come from semilocal functionals, and a hybrid too can misplace such a shell. At a charge of −1 the extra electrons spread widely from each of the search's usual starting structures that settled in PBEsol, whose conduction band lies too low. So four distorted starting structures were relaxed again at a k-point where that band lies 0.06 eV higher. The lowest structure that kept those electrons localised wasn't the best at that charge back at the usual k-point. A DX centre isn't ruled out.", "Another form of this crystal is 2 meV per atom lower, so this one may be unstable to a distortion that this supercell can't hold."], "on_the_method": {"known_error": "Twenty donors' levels were 0.13 eV from measured ones on average, but the eight deeper than 0.1 eV were 0.3 off and the worst 1.2."}}, "run_times": {"this_property": ["Our DFT code, r²SCAN single point (28 atoms, 24 k-points): 8 s on 16 vCPUs (AMD EPYC).", "Our DFT code, HSE06 single point with band energies (28 atoms, 24 k-points, bands at 3 k-points): 5.3 min on 32 vCPUs (Intel Xeon).", "Our DFT code, r²SCAN single point with band energies (28 atoms, 48 k-points, bands at 4 k-points): 14 s on 16 vCPUs (AMD EPYC).", "Our DFT code, r²SCAN DFPT Γ-point phonons, permittivity and Born charges with their ground state (28 atoms, 36 k-points, 144-point k-mesh for the field's response in a reduced basis): 98 min on 16 vCPUs (AMD EPYC).", "pydefect, finite-size charge corrections, 22 runs: 2 to 3 s each on 4 vCPUs, summing to 49 s.", "Its runs, timed or not, include those on the perfect crystal, and the semilocal search for the defect's structures."]}}